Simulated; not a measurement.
{"formula": "MgFeGe2O6", "space_group": "C2/c", "property": "effective masses", "method": {"name": "r²SCAN+U without spin–orbit coupling or phonons, as the bare bands' conductivity masses, averaged over each edge's carriers at 300 K", "program": "The DFT code and BoltzTraP2 26.3.1"}, "notes": ["A carrier's mass is the harmonic mean over directions.", "The distance to the next band is the least at one k-point, among the states within 0.1 eV of the edge.", "The moments are held in their order, which a real crystal may have lost at 300 K. Another order, even of nearly the same energy, can halve or double a heavy mass.", "Values are capped at 50 mₑ. A heavier mass is only rough, and the interpolation's noise can make it far too light.", "These masses can depend strongly on the U, and with the same U two codes differed by a quarter in one of our tests. Real carriers in such a crystal may hop as small polarons, which are left out.", "The remaining notes are on the crystal's structure and ground state.", "In our tests on oxides, the gap in r²SCAN with a U missed measured ones by 0.5 eV on average, and was about as often too wide as too narrow.", "r²SCAN+U can choose the wrong magnetic order, or give one to a crystal that really has none."], "caution": "Some of these results are doubtful; see the notes after them.", "values": {"electron_mass_mₑ": 0.38, "electron_masses_by_direction_mₑ": {"at 9° from c": 0.35, "across that direction": 0.4}, "electron_density_of_states_mass_mₑ": 0.38, "effective_density_of_conduction_states_at_300_K_per_cm3": 5.8e+18, "distance_to_the_next_conduction_band_of_its_spin_eV": 1.53, "hole_mass_mₑ": 12, "hole_masses_by_direction_mₑ": {"along c": 4.0, "along b": "over 50", "normal to the bc plane": "over 50"}, "hole_density_of_states_mass_mₑ": 11, "effective_density_of_valence_states_at_300_K_per_cm3": 9.3e+20, "distance_to_the_next_valence_band_of_its_spin_eV": 0.2}, "structure": {"cell": {"a": 9.671, "b": 9.041, "c": 5.174, "beta": 99.8}, "sites": [["Mg", "4e", 0, 0.2294, 0.25], ["Fe", "4e", 0, 0.5913, 0.25], ["Ge", "8f", 0.198, 0.0941, 0.7886], ["O", "8f", 0.1147, 0.2391, 0.6151], ["O", "8f", 0.1194, 0.405, 0.141], ["O", "8f", 0.1395, 0.0696, 0.0997]], "relaxed_in": "r²SCAN+U (U = 2.5 eV on Fe)", "starting_structure": "a calculated one from the Materials Project"}, "ground_state": {"method": "r²SCAN+U", "program": "dft", "energy_above_hull_meV_per_atom": 9, "magnetic_order": "antiferromagnetic"}, "notes_on_the_results": {"notes": ["Holes: 3.97 mₑ along c, 1000 along b and 1500 normal to the bc plane, with a harmonic mean of 11.8. Their density-of-states mass, with all bands and valleys, is 11.1 mₑ. At the edge's own wavevector, the next band of its spin lies 0.35 eV lower. Among the states within 0.1 eV of the edge, that vertical distance falls to about 0.20 eV.", "The magnetic cell is twice as large as the crystal's primitive cell. That folds the bands, so the next band can be the same one, brought from another wavevector."], "on_the_method": {"known_error": "We have no test on magnets or on bands as narrow as its holes', whose masses depend strongly on the functional and the U, and whose real carriers often hop as small polarons."}}, "run_times": {"this_property": ["r²SCAN+U single point with band energies, 6 runs (40 atoms, 96 k-points, spin-polarised): from 40 s (bands at 19 k-points) to 2.7 min (bands at 320 k-points) on 16 vCPUs, summing to 12 min.", "BoltzTraP2, band interpolation and Boltzmann transport (40 atoms, 6 bands, 297 irreducible k-points): 18 s on 4 vCPUs (AMD EPYC).", "Together these used 3.1 vCPU-hours."]}}